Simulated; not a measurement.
{"material": "amorphous La₀.₆Ca₀.₄O₁.₃ on GaN", "family": "amorphous insulators on GaN and silicon carbide", "design": {"channel": "GaN", "host": "La", "guest": "Ca", "share": 0.4, "nitrogen": 0}, "what": "one periodic stack of amorphous La₀.₆Ca₀.₄O₁.₃ and GaN(0001), with two interfaces", "formula": "Ca17Ga120La26H18N120O65", "method": "Quenched from the melt with the learned potential PET-MAD, and partly relaxed in r²SCAN with the channel's inner planes held. The barriers use this stack's line-up, HSE06 edges for the channel, and dielectric-dependent PBE0 edges for the vibrating glass. The channel is two mirrored halves, whose backs are capped with hydrogen and face each other across a gap.", "check_against_measurements": {"summary": "Barriers for holes were compared with 18 photoemission values from three groups, mostly of simple oxides on GaN. A change of insulator within one group's values was 0.63 eV off, against 1.03 eV for predicting no change, but among the metal oxides alone it was hardly better than predicting no change. Barriers for electrons failed the same check (1.6 eV off, no better than no change), and oxynitrides, the interface's own dipole and the other properties are unchecked.", "properties": {"barrier for holes": {"bar": "missed, with an error in a change of 0.63 eV, where 0.5 was allowed and predicting no change gives 1.03", "least_change_taken_as_resolved": "0.65 eV"}}, "failed": {"barrier for electrons": "an error in a change of 1.63 eV, against a bar of 0.50 and 1.60 for predicting no change"}}, "known_limit": "Against 12 measured cases on GaN and SiC, ten of this method's conduction edges were within about 0.8 eV, as often high as low. MgO's was about 3 eV too low, and that of an oxide of Al and Ti 1.5 eV too high. So a change in the barrier for electrons between insulators was no better than predicting none.", "caveats": ["By our own rule, a cell is partly crystallised if its cations' strongest Bragg peak is over half a perfect crystal's. Glassy ones have 0.15 to 0.4 of it, and some lie between.", "The hybrid's gaps of these glasses can miss those of real films by about 2 eV either way. Silica's is 9.9 eV against a measured 8.9 (Afanas'ev and Stesmans, 2000), and MgO's barriers on GaN are 2.3 eV for holes and 0.1 for electrons, against a measured 1.2 and 2.8 (Supardan and colleagues, 2019)."], "against_photoemission": "This very pair wasn't compared. In the check's La₂O₃ on GaN, the barrier for holes is 0.97 eV below one group's measured value. This design may miss by another amount.", "quench_ps": 13.8, "partly_crystallised": false, "strongest_bragg_peak_of_the_cations": 0.294, "barriers_ev": {"electrons": 1.279, "holes": 0.55}, "r2scan_gap_at_one_k_point_ev": 1.805, "largest_force_left_ev_angstrom": 0.236, "structure_from_learned_potential": {"lattice_angstrom": [[9.567, 5.524, 0.0], [-9.567, 5.524, 0.0], [0.0, 0.0, 49.051]], "sites_fractional": [["Ga", 1.0, 0.5014, 0.5751], ["Ga", 0.1652, 0.8513, 0.5711], ["Ga", 0.0181, 0.9935, 0.5722], ["Ga", 0.1742, 0.3325, 0.574], ["Ga", 0.3394, 0.6649, 0.5721], ["Ga", 0.3288, 0.1619, 0.5617], ["Ga", 0.4994, 0.5003, 0.5748], ["Ga", 0.671, 0.834, 0.5653], ["Ga", 0.4942, 0.9955, 0.5711], ["Ga", 0.6624, 0.3235, 0.5729], ["Ga", 0.8368, 0.6719, 0.5713], ["Ga", 0.8351, 0.1657, 0.5762], ["N", 0.1702, 0.676, 0.5621], ["N", 0.3348, 0.9993, 0.5556], ["N", 0.1639, 0.1668, 0.557], ["N", 0.3355, 0.4974, 0.5589], ["N", 0.5037, 0.8337, 0.5581], ["N", 0.4985, 0.3325, 0.5591], ["N", 0.664, 0.6629, 0.559], ["N", 0.8448, 0.0007, 0.562], ["N", 0.6678, 0.16, 0.5596], ["N", 0.8296, 0.4966, 0.5607], ["N", 0.9966, 0.8277, 0.5553], ["N", 0.0031, 0.3334, 0.5615], ["Ga", 0.1664, 0.6674, 0.5203], ["Ga", 0.3333, 0.9976, 0.5166], ["Ga", 0.1638, 0.1674, 0.5174], ["Ga", 0.3336, 0.4989, 0.5194], ["Ga", 0.4988, 0.833, 0.5181], ["Ga", 0.5028, 0.3363, 0.5185], ["Ga", 0.6662, 0.6643, 0.5185], ["Ga", 0.8369, 0.0028, 0.5194], ["Ga", 0.6675, 0.1661, 0.5197], ["Ga", 0.8337, 0.4996, 0.52], ["Ga", 0.9995, 0.8326, 0.5172], ["Ga", 0.0005, 0.3337, 0.5207], ["N", 0.0, 0.5, 0.506], ["N", 0.1667, 0.8333, 0.506], ["N", 0.0, 0.0, 0.506], ["N", 0.1667, 0.3333, 0.506], ["N", 0.3333, 0.6667, 0.506], ["N", 0.3333, 0.1667, 0.506], ["N", 0.5, 0.5, 0.506], ["N", 0.6667, 0.8333, 0.506], ["N", 0.5, 0.0, 0.506], ["N", 0.6667, 0.3333, 0.506], ["N", 0.8333, 0.6667, 0.506], ["N", 0.8333, 0.1667, 0.506], ["Ga", 0.0, 0.5, 0.4661], ["Ga", 0.1667, 0.8333, 0.4661], ["Ga", 0.0, 0.0, 0.4661], ["Ga", 0.1667, 0.3333, 0.4661], ["Ga", 0.3333, 0.6667, 0.4661], ["Ga", 0.3333, 0.1667, 0.4661], ["Ga", 0.5, 0.5, 0.4661], ["Ga", 0.6667, 0.8333, 0.4661], ["Ga", 0.5, 0.0, 0.4661], ["Ga", 0.6667, 0.3333, 0.4661], ["Ga", 0.8333, 0.6667, 0.4661], ["Ga", 0.8333, 0.1667, 0.4661], ["N", 0.1667, 0.6667, 0.4531], ["N", 0.3333, 1.0, 0.4531], ["N", 0.1667, 0.1667, 0.4531], ["N", 0.3333, 0.5, 0.4531], ["N", 0.5, 0.8333, 0.4531], ["N", 0.5, 0.3333, 0.4531], ["N", 0.6667, 0.6667, 0.4531], ["N", 0.8333, 1.0, 0.4531], ["N", 0.6667, 0.1667, 0.4531], ["N", 0.8333, 0.5, 0.4531], ["N", 0.0, 0.8333, 0.4531], ["N", 1.0, 0.3333, 0.4531], ["Ga", 0.1667, 0.6667, 0.4132], ["Ga", 0.3333, 1.0, 0.4132], ["Ga", 0.1667, 0.1667, 0.4132], ["Ga", 0.3333, 0.5, 0.4132], ["Ga", 0.5, 0.8333, 0.4132], ["Ga", 0.5, 0.3333, 0.4132], ["Ga", 0.6667, 0.6667, 0.4132], ["Ga", 0.8333, 1.0, 0.4132], ["Ga", 0.6667, 0.1667, 0.4132], ["Ga", 0.8333, 0.5, 0.4132], ["Ga", 0.0, 0.8333, 0.4132], ["Ga", 1.0, 0.3333, 0.4132], ["N", 0.0, 0.5, 0.4001], ["N", 0.1667, 0.8333, 0.4001], ["N", 0.0, 0.0, 0.4001], ["N", 0.1667, 0.3333, 0.4001], ["N", 0.3333, 0.6667, 0.4001], ["N", 0.3333, 0.1667, 0.4001], ["N", 0.5, 0.5, 0.4001], ["N", 0.6667, 0.8333, 0.4001], ["N", 0.5, 0.0, 0.4001], ["N", 0.6667, 0.3333, 0.4001], ["N", 0.8333, 0.6667, 0.4001], ["N", 0.8333, 0.1667, 0.4001], ["Ga", 0.0, 0.5, 0.3602], ["Ga", 0.1667, 0.8333, 0.3602], ["Ga", 0.0, 0.0, 0.3602], ["Ga", 0.1667, 0.3333, 0.3602], ["Ga", 0.3333, 0.6667, 0.3602], ["Ga", 0.3333, 0.1667, 0.3602], ["Ga", 0.5, 0.5, 0.3602], ["Ga", 0.6667, 0.8333, 0.3602], ["Ga", 0.5, 0.0, 0.3602], ["Ga", 0.6667, 0.3333, 0.3602], ["Ga", 0.8333, 0.6667, 0.3602], ["Ga", 0.8333, 0.1667, 0.3602], ["N", 0.1667, 0.6667, 0.3472], ["N", 0.3333, 1.0, 0.3472], ["N", 0.1667, 0.1667, 0.3472], ["N", 0.3333, 0.5, 0.3472], ["N", 0.5, 0.8333, 0.3472], ["N", 0.5, 0.3333, 0.3472], ["N", 0.6667, 0.6667, 0.3472], ["N", 0.8333, 1.0, 0.3472], ["N", 0.6667, 0.1667, 0.3472], ["N", 0.8333, 0.5, 0.3472], ["N", 0.0, 0.8333, 0.3472], ["N", 1.0, 0.3333, 0.3472], ["H", 0.3333, 1.0, 0.3264], ["H", 0.1667, 0.1667, 0.3264], ["H", 0.3333, 0.5, 0.3264], ["H", 0.5, 0.8333, 0.3264], ["H", 0.6667, 0.6667, 0.3264], ["H", 0.6667, 0.1667, 0.3264], ["H", 0.8333, 0.5, 0.3264], ["H", 0.0, 0.8333, 0.3264], ["H", 1.0, 0.3333, 0.3264], ["Ga", 0.9988, 0.5128, 0.9989], ["Ga", 0.1878, 0.847, 0.9989], ["Ga", 0.9918, 0.9886, 0.9981], ["Ga", 0.1637, 0.3333, 0.9978], ["Ga", 0.3291, 0.6574, 0.9982], ["Ga", 0.3324, 0.1794, 0.998], ["Ga", 0.5145, 0.5053, 0.9982], ["Ga", 0.6646, 0.8378, 0.0093], ["Ga", 0.506, 0.9993, 0.9997], ["Ga", 0.662, 0.3259, 0.9984], ["Ga", 0.8391, 0.6677, 0.0072], ["Ga", 0.842, 0.1715, 0.9999], ["N", 0.1714, 0.6726, 0.0124], ["N", 0.3456, 0.0152, 0.0126], ["N", 0.1556, 0.1609, 0.0118], ["N", 0.34, 0.496, 0.0115], ["N", 0.4922, 0.8254, 0.0143], ["N", 0.5043, 0.3378, 0.0127], ["N", 0.6736, 0.6731, 0.0142], ["N", 0.8352, 0.0009, 0.0142], ["N", 0.6722, 0.1667, 0.0129], ["N", 0.8261, 0.4951, 0.0136], ["N", 0.0098, 0.8329, 0.0127], ["N", 0.0031, 0.3452, 0.0123], ["Ga", 0.1673, 0.6674, 0.0524], ["Ga", 0.3354, 0.0031, 0.0524], ["Ga", 0.1658, 0.1667, 0.0519], ["Ga", 0.3339, 0.499, 0.0518], ["Ga", 0.4957, 0.8322, 0.0542], ["Ga", 0.5004, 0.3333, 0.0524], ["Ga", 0.6654, 0.6647, 0.0549], ["Ga", 0.8366, 0.0031, 0.0541], ["Ga", 0.6674, 0.1668, 0.0525], ["Ga", 0.8324, 0.4964, 0.0537], ["Ga", 0.0039, 0.8359, 0.0534], ["Ga", 0.0014, 0.3355, 0.0522], ["N", 0.0, 0.5, 0.066], ["N", 0.1667, 0.8333, 0.066], ["N", 0.0, 0.0, 0.066], ["N", 0.1667, 0.3333, 0.066], ["N", 0.3333, 0.6667, 0.066], ["N", 0.3333, 0.1667, 0.066], ["N", 0.5, 0.5, 0.066], ["N", 0.6667, 0.8333, 0.066], ["N", 0.5, 0.0, 0.066], ["N", 0.6667, 0.3333, 0.066], ["N", 0.8333, 0.6667, 0.066], ["N", 0.8333, 0.1667, 0.066], ["Ga", 0.0, 0.5, 0.1059], ["Ga", 0.1667, 0.8333, 0.1059], ["Ga", 0.0, 0.0, 0.1059], ["Ga", 0.1667, 0.3333, 0.1059], ["Ga", 0.3333, 0.6667, 0.1059], ["Ga", 0.3333, 0.1667, 0.1059], ["Ga", 0.5, 0.5, 0.1059], ["Ga", 0.6667, 0.8333, 0.1059], ["Ga", 0.5, 0.0, 0.1059], ["Ga", 0.6667, 0.3333, 0.1059], ["Ga", 0.8333, 0.6667, 0.1059], ["Ga", 0.8333, 0.1667, 0.1059], ["N", 0.1667, 0.6667, 0.1189], ["N", 0.3333, 1.0, 0.1189], ["N", 0.1667, 0.1667, 0.1189], ["N", 0.3333, 0.5, 0.1189], ["N", 0.5, 0.8333, 0.1189], ["N", 0.5, 0.3333, 0.1189], ["N", 0.6667, 0.6667, 0.1189], ["N", 0.8333, 1.0, 0.1189], ["N", 0.6667, 0.1667, 0.1189], ["N", 0.8333, 0.5, 0.1189], ["N", 0.0, 0.8333, 0.1189], ["N", 1.0, 0.3333, 0.1189], ["Ga", 0.1667, 0.6667, 0.1588], ["Ga", 0.3333, 1.0, 0.1588], ["Ga", 0.1667, 0.1667, 0.1588], ["Ga", 0.3333, 0.5, 0.1588], ["Ga", 0.5, 0.8333, 0.1588], ["Ga", 0.5, 0.3333, 0.1588], ["Ga", 0.6667, 0.6667, 0.1588], ["Ga", 0.8333, 1.0, 0.1588], ["Ga", 0.6667, 0.1667, 0.1588], ["Ga", 0.8333, 0.5, 0.1588], ["Ga", 0.0, 0.8333, 0.1588], ["Ga", 1.0, 0.3333, 0.1588], ["N", 0.0, 0.5, 0.1719], ["N", 0.1667, 0.8333, 0.1719], ["N", 0.0, 0.0, 0.1719], ["N", 0.1667, 0.3333, 0.1719], ["N", 0.3333, 0.6667, 0.1719], ["N", 0.3333, 0.1667, 0.1719], ["N", 0.5, 0.5, 0.1719], ["N", 0.6667, 0.8333, 0.1719], ["N", 0.5, 0.0, 0.1719], ["N", 0.6667, 0.3333, 0.1719], ["N", 0.8333, 0.6667, 0.1719], ["N", 0.8333, 0.1667, 0.1719], ["Ga", 0.0, 0.5, 0.2118], ["Ga", 0.1667, 0.8333, 0.2118], ["Ga", 0.0, 0.0, 0.2118], ["Ga", 0.1667, 0.3333, 0.2118], ["Ga", 0.3333, 0.6667, 0.2118], ["Ga", 0.3333, 0.1667, 0.2118], ["Ga", 0.5, 0.5, 0.2118], ["Ga", 0.6667, 0.8333, 0.2118], ["Ga", 0.5, 0.0, 0.2118], ["Ga", 0.6667, 0.3333, 0.2118], ["Ga", 0.8333, 0.6667, 0.2118], ["Ga", 0.8333, 0.1667, 0.2118], ["N", 0.1667, 0.6667, 0.2248], ["N", 0.3333, 1.0, 0.2248], ["N", 0.1667, 0.1667, 0.2248], ["N", 0.3333, 0.5, 0.2248], ["N", 0.5, 0.8333, 0.2248], ["N", 0.5, 0.3333, 0.2248], ["N", 0.6667, 0.6667, 0.2248], ["N", 0.8333, 1.0, 0.2248], ["N", 0.6667, 0.1667, 0.2248], ["N", 0.8333, 0.5, 0.2248], ["N", 0.0, 0.8333, 0.2248], ["N", 1.0, 0.3333, 0.2248], ["H", 0.3333, 1.0, 0.2456], ["H", 0.1667, 0.1667, 0.2456], ["H", 0.3333, 0.5, 0.2456], ["H", 0.5, 0.8333, 0.2456], ["H", 0.6667, 0.6667, 0.2456], ["H", 0.6667, 0.1667, 0.2456], ["H", 0.8333, 0.5, 0.2456], ["H", 0.0, 0.8333, 0.2456], ["H", 1.0, 0.3333, 0.2456], ["Ca", 0.4571, 0.8744, 0.8073], ["La", 0.0156, 0.5683, 0.691], ["O", 0.2334, 0.9059, 0.7659], ["O", 0.8212, 0.1557, 0.6137], ["O", 0.4361, 0.8341, 0.6574], ["Ca", 0.0767, 0.1997, 0.7625], ["O", 0.9409, 0.9206, 0.9627], ["O", 0.1454, 0.3523, 0.9036], ["O", 0.7625, 0.8386, 0.8518], ["La", 0.8859, 0.0844, 0.6941], ["O", 0.2126, 0.7307, 0.8143], ["O", 0.6845, 0.6582, 0.6581], ["O", 0.6647, 0.0579, 0.6854], ["La", 0.6138, 0.8695, 0.8793], ["La", 0.1905, 0.6609, 0.7675], ["O", 0.548, 0.7189, 0.7149], ["O", 0.1984, 0.5534, 0.6568], ["O", 0.4334, 0.7272, 0.7729], ["O", 0.5155, 0.7223, 0.9152], ["La", 0.3632, 0.4642, 0.9387], ["O", 0.4652, 0.3418, 0.9082], ["O", 0.4832, 0.3891, 0.7788], ["O", 0.4283, 0.9594, 0.606], ["Ca", 0.4138, 0.534, 0.7932], ["O", 0.2273, 0.654, 0.7184], ["O", 0.7108, 0.1304, 0.853], ["O", 0.9402, 0.2032, 0.7981], ["O", 0.368, 0.6566, 0.6081], ["La", 0.8631, 0.9667, 0.8123], ["Ca", 0.0338, 0.1333, 0.9391], ["La", 0.0073, 0.8642, 0.7512], ["La", 0.9571, 0.9029, 0.8792], ["O", 0.9737, 0.5679, 0.9639], ["Ca", 0.376, 0.8145, 0.9357], ["La", 0.9249, 0.2568, 0.878], ["La", 0.7372, 0.2045, 0.8083], ["O", 0.8965, 0.6802, 0.7195], ["O", 0.7292, 0.4177, 0.8107], ["Ca", 0.3365, 0.5251, 0.7241], ["O", 0.648, 0.302, 0.961], ["Ca", 0.634, 0.2442, 0.6958], ["O", 0.1425, 0.9722, 0.5988], ["Ca", 0.9495, 0.5912, 0.8221], ["O", 0.1483, 0.3448, 0.9609], ["O", 0.4223, 0.0674, 0.7133], ["Ca", 0.4918, 0.0793, 0.8667], ["O", 0.8635, 0.7245, 0.6069], ["Ca", 0.7147, 0.7928, 0.9415], ["O", 0.206, 0.4376, 0.7714], ["Ca", 0.0664, 0.4715, 0.9361], ["La", 0.6965, 0.1366, 0.9364], ["O", 0.4627, 0.1831, 0.6577], ["O", 0.0759, 0.0203, 0.7908], ["O", 0.2012, 0.3062, 0.6101], ["O", 0.6766, 0.9752, 0.7942], ["Ca", 0.49, 0.3158, 0.8204], ["La", 0.2908, 0.18, 0.6888], ["La", 0.6915, 0.4577, 0.9263], ["La", 0.6725, 0.5815, 0.7009], ["O", 0.0264, 0.4559, 0.8457], ["O", 0.6218, 0.3637, 0.7311], ["Ca", 0.3539, 0.1112, 0.9326], ["La", 0.0433, 0.3396, 0.6377], ["O", 0.3094, 0.6279, 0.9614], ["O", 0.1441, 0.0407, 0.9087], ["La", 0.2301, 0.7385, 0.6301], ["O", 0.8674, 0.1548, 0.9638], ["O", 0.962, 0.3132, 0.6841], ["O", 0.8209, 0.0232, 0.9064], ["La", 0.4446, 0.8676, 0.7024], ["O", 0.7736, 0.4579, 0.6758], ["O", 0.4873, 0.0247, 0.9094], ["O", 0.0571, 0.7354, 0.6582], ["O", 0.3451, 0.409, 0.8338], ["O", 0.5838, 0.5581, 0.9618], ["La", 0.2152, 0.9541, 0.815], ["O", 0.9688, 0.6357, 0.777], ["La", 0.035, 0.773, 0.9386], ["O", 0.4779, 0.1026, 0.8013], ["La", 0.5944, 0.0804, 0.6378], ["O", 0.0351, 0.1365, 0.8541], ["Ca", 0.1254, 0.3542, 0.8203], ["O", 0.327, 0.2374, 0.9632], ["O", 0.5393, 0.9668, 0.965], ["La", 0.7286, 0.5225, 0.768], ["O", 0.7784, 0.7582, 0.7755], ["O", 0.8924, 0.0164, 0.7372], ["O", 0.2209, 0.1634, 0.7334], ["O", 0.1566, 0.6892, 0.9111], ["Ca", 0.9973, 0.8837, 0.6394], ["La", 0.2672, 0.2624, 0.8748], ["O", 0.2347, 0.895, 0.962], ["La", 0.4082, 0.1582, 0.755], ["O", 0.0541, 0.7922, 0.8508], ["Ca", 0.3983, 0.255, 0.6209], ["O", 0.0021, 0.5065, 0.6124], ["O", 0.3409, 0.1335, 0.8484], ["O", 0.6239, 0.293, 0.6094], ["O", 0.8383, 0.3573, 0.9112], ["O", 0.8231, 0.7099, 0.9146], ["O", 0.4229, 0.8538, 0.8546], ["Ca", 0.6586, 0.8471, 0.7554], ["O", 0.3972, 0.4281, 0.6859], ["La", 0.1933, 0.6856, 0.8649], ["La", 0.7583, 0.5214, 0.632], ["La", 0.4489, 0.6035, 0.6478], ["O", 0.0659, 0.0766, 0.6674], ["O", 0.5201, 0.4874, 0.6119]]}, "structure_after_r2scan": {"lattice_angstrom": [[9.567, 5.524, 0.0], [-9.567, 5.524, 0.0], [0.0, 0.0, 49.051]], "sites_fractional": [["Ga", 0.9988, 0.5001, 0.5757], ["Ga", 0.1643, 0.8511, 0.5711], ["Ga", 0.0156, 0.9919, 0.5725], ["Ga", 0.1708, 0.3321, 0.5737], ["Ga", 0.3369, 0.6648, 0.5725], ["Ga", 0.3278, 0.1618, 0.5648], ["Ga", 0.4992, 0.5013, 0.5744], ["Ga", 0.6705, 0.8332, 0.5658], ["Ga", 0.4918, 0.9941, 0.5712], ["Ga", 0.659, 0.3231, 0.5738], ["Ga", 0.8346, 0.6713, 0.5706], ["Ga", 0.8339, 0.1665, 0.5771], ["N", 0.168, 0.6751, 0.5619], ["N", 0.3334, 0.0006, 0.5558], ["N", 0.1635, 0.166, 0.5574], ["N", 0.3339, 0.4977, 0.5589], ["N", 0.5026, 0.8326, 0.5582], ["N", 0.4968, 0.3325, 0.5593], ["N", 0.6628, 0.6631, 0.5581], ["N", 0.8433, 0.001, 0.562], ["N", 0.6658, 0.1602, 0.56], ["N", 0.8285, 0.4957, 0.5609], ["N", 0.9957, 0.8275, 0.5551], ["N", 0.001, 0.3334, 0.5613], ["Ga", 0.1659, 0.6675, 0.5207], ["Ga", 0.3332, 0.9987, 0.5171], ["Ga", 0.1648, 0.1674, 0.5181], ["Ga", 0.3333, 0.499, 0.5196], ["Ga", 0.4988, 0.833, 0.5184], ["Ga", 0.5015, 0.3351, 0.519], ["Ga", 0.6659, 0.6645, 0.5184], ["Ga", 0.8371, 0.0031, 0.5198], ["Ga", 0.6673, 0.1661, 0.5202], ["Ga", 0.8333, 0.4991, 0.5204], ["Ga", 0.9996, 0.8328, 0.5172], ["Ga", 0.0002, 0.3336, 0.5209], ["N", 0.0, 0.5, 0.506], ["N", 0.1667, 0.8333, 0.506], ["N", 0.0, 0.0, 0.506], ["N", 0.1667, 0.3333, 0.506], ["N", 0.3333, 0.6667, 0.506], ["N", 0.3333, 0.1667, 0.506], ["N", 0.5, 0.5, 0.506], ["N", 0.6667, 0.8333, 0.506], ["N", 0.5, 0.0, 0.506], ["N", 0.6667, 0.3333, 0.506], ["N", 0.8333, 0.6667, 0.506], ["N", 0.8333, 0.1667, 0.506], ["Ga", 0.0, 0.5, 0.4661], ["Ga", 0.1667, 0.8333, 0.4661], ["Ga", 0.0, 0.0, 0.4661], ["Ga", 0.1667, 0.3333, 0.4661], ["Ga", 0.3333, 0.6667, 0.4661], ["Ga", 0.3333, 0.1667, 0.4661], ["Ga", 0.5, 0.5, 0.4661], ["Ga", 0.6667, 0.8333, 0.4661], ["Ga", 0.5, 0.0, 0.4661], ["Ga", 0.6667, 0.3333, 0.4661], ["Ga", 0.8333, 0.6667, 0.4661], ["Ga", 0.8333, 0.1667, 0.4661], ["N", 0.1667, 0.6667, 0.4531], ["N", 0.3333, 1.0, 0.4531], ["N", 0.1667, 0.1667, 0.4531], ["N", 0.3333, 0.5, 0.4531], ["N", 0.5, 0.8333, 0.4531], ["N", 0.5, 0.3333, 0.4531], ["N", 0.6667, 0.6667, 0.4531], ["N", 0.8333, 1.0, 0.4531], ["N", 0.6667, 0.1667, 0.4531], ["N", 0.8333, 0.5, 0.4531], ["N", 0.0, 0.8333, 0.4531], ["N", 1.0, 0.3333, 0.4531], ["Ga", 0.1667, 0.6667, 0.4132], ["Ga", 0.3333, 1.0, 0.4132], ["Ga", 0.1667, 0.1667, 0.4132], ["Ga", 0.3333, 0.5, 0.4132], ["Ga", 0.5, 0.8333, 0.4132], ["Ga", 0.5, 0.3333, 0.4132], ["Ga", 0.6667, 0.6667, 0.4132], ["Ga", 0.8333, 1.0, 0.4132], ["Ga", 0.6667, 0.1667, 0.4132], ["Ga", 0.8333, 0.5, 0.4132], ["Ga", 0.0, 0.8333, 0.4132], ["Ga", 1.0, 0.3333, 0.4132], ["N", 0.0, 0.5, 0.4001], ["N", 0.1667, 0.8333, 0.4001], ["N", 0.0, 0.0, 0.4001], ["N", 0.1667, 0.3333, 0.4001], ["N", 0.3333, 0.6667, 0.4001], ["N", 0.3333, 0.1667, 0.4001], ["N", 0.5, 0.5, 0.4001], ["N", 0.6667, 0.8333, 0.4001], ["N", 0.5, 0.0, 0.4001], ["N", 0.6667, 0.3333, 0.4001], ["N", 0.8333, 0.6667, 0.4001], ["N", 0.8333, 0.1667, 0.4001], ["Ga", 0.0, 0.5, 0.3602], ["Ga", 0.1667, 0.8333, 0.3602], ["Ga", 0.0, 0.0, 0.3602], ["Ga", 0.1667, 0.3333, 0.3602], ["Ga", 0.3333, 0.6667, 0.3602], ["Ga", 0.3333, 0.1667, 0.3602], ["Ga", 0.5, 0.5, 0.3602], ["Ga", 0.6667, 0.8333, 0.3602], ["Ga", 0.5, 0.0, 0.3602], ["Ga", 0.6667, 0.3333, 0.3602], ["Ga", 0.8333, 0.6667, 0.3602], ["Ga", 0.8333, 0.1667, 0.3602], ["N", 0.1667, 0.6667, 0.3472], ["N", 0.3333, 1.0, 0.3472], ["N", 0.1667, 0.1667, 0.3472], ["N", 0.3333, 0.5, 0.3472], ["N", 0.5, 0.8333, 0.3472], ["N", 0.5, 0.3333, 0.3472], ["N", 0.6667, 0.6667, 0.3472], ["N", 0.8333, 1.0, 0.3472], ["N", 0.6667, 0.1667, 0.3472], ["N", 0.8333, 0.5, 0.3472], ["N", 0.0, 0.8333, 0.3472], ["N", 1.0, 0.3333, 0.3472], ["H", 0.3333, 1.0, 0.3264], ["H", 0.1667, 0.1667, 0.3264], ["H", 0.3333, 0.5, 0.3264], ["H", 0.5, 0.8333, 0.3264], ["H", 0.6667, 0.6667, 0.3264], ["H", 0.6667, 0.1667, 0.3264], ["H", 0.8333, 0.5, 0.3264], ["H", 0.0, 0.8333, 0.3264], ["H", 1.0, 0.3333, 0.3264], ["Ga", 0.9973, 0.5137, 0.9992], ["Ga", 0.1854, 0.8462, 0.999], ["Ga", 0.99, 0.9888, 0.9986], ["Ga", 0.1628, 0.3331, 0.9979], ["Ga", 0.3275, 0.657, 0.9987], ["Ga", 0.332, 0.1787, 0.998], ["Ga", 0.5113, 0.5041, 0.9981], ["Ga", 0.6644, 0.8384, 0.0083], ["Ga", 0.5047, 0.9965, 0.9997], ["Ga", 0.6604, 0.3262, 0.9986], ["Ga", 0.8384, 0.667, 0.0059], ["Ga", 0.8407, 0.1735, 0.9998], ["N", 0.17, 0.6729, 0.0129], ["N", 0.3451, 0.0143, 0.0126], ["N", 0.1551, 0.1609, 0.012], ["N", 0.3382, 0.4954, 0.0119], ["N", 0.4916, 0.8241, 0.0147], ["N", 0.503, 0.3379, 0.013], ["N", 0.6728, 0.6728, 0.0138], ["N", 0.8339, 0.0028, 0.0142], ["N", 0.6699, 0.1659, 0.0129], ["N", 0.8244, 0.4946, 0.014], ["N", 0.0084, 0.833, 0.0129], ["N", 0.0028, 0.346, 0.0125], ["Ga", 0.1672, 0.6676, 0.0523], ["Ga", 0.3354, 0.0031, 0.0522], ["Ga", 0.1656, 0.1666, 0.0518], ["Ga", 0.3337, 0.4988, 0.0517], ["Ga", 0.496, 0.832, 0.054], ["Ga", 0.5003, 0.3335, 0.0522], ["Ga", 0.6657, 0.665, 0.0542], ["Ga", 0.8361, 0.003, 0.0538], ["Ga", 0.6671, 0.1668, 0.0523], ["Ga", 0.832, 0.4968, 0.0535], ["Ga", 0.0034, 0.8353, 0.0531], ["Ga", 0.0013, 0.3358, 0.0521], ["N", 0.0, 0.5, 0.066], ["N", 0.1667, 0.8333, 0.066], ["N", 0.0, 0.0, 0.066], ["N", 0.1667, 0.3333, 0.066], ["N", 0.3333, 0.6667, 0.066], ["N", 0.3333, 0.1667, 0.066], ["N", 0.5, 0.5, 0.066], ["N", 0.6667, 0.8333, 0.066], ["N", 0.5, 0.0, 0.066], ["N", 0.6667, 0.3333, 0.066], ["N", 0.8333, 0.6667, 0.066], ["N", 0.8333, 0.1667, 0.066], ["Ga", 0.0, 0.5, 0.1059], ["Ga", 0.1667, 0.8333, 0.1059], ["Ga", 0.0, 0.0, 0.1059], ["Ga", 0.1667, 0.3333, 0.1059], ["Ga", 0.3333, 0.6667, 0.1059], ["Ga", 0.3333, 0.1667, 0.1059], ["Ga", 0.5, 0.5, 0.1059], ["Ga", 0.6667, 0.8333, 0.1059], ["Ga", 0.5, 0.0, 0.1059], ["Ga", 0.6667, 0.3333, 0.1059], ["Ga", 0.8333, 0.6667, 0.1059], ["Ga", 0.8333, 0.1667, 0.1059], ["N", 0.1667, 0.6667, 0.1189], ["N", 0.3333, 1.0, 0.1189], ["N", 0.1667, 0.1667, 0.1189], ["N", 0.3333, 0.5, 0.1189], ["N", 0.5, 0.8333, 0.1189], ["N", 0.5, 0.3333, 0.1189], ["N", 0.6667, 0.6667, 0.1189], ["N", 0.8333, 1.0, 0.1189], ["N", 0.6667, 0.1667, 0.1189], ["N", 0.8333, 0.5, 0.1189], ["N", 0.0, 0.8333, 0.1189], ["N", 1.0, 0.3333, 0.1189], ["Ga", 0.1667, 0.6667, 0.1588], ["Ga", 0.3333, 1.0, 0.1588], ["Ga", 0.1667, 0.1667, 0.1588], ["Ga", 0.3333, 0.5, 0.1588], ["Ga", 0.5, 0.8333, 0.1588], ["Ga", 0.5, 0.3333, 0.1588], ["Ga", 0.6667, 0.6667, 0.1588], ["Ga", 0.8333, 1.0, 0.1588], ["Ga", 0.6667, 0.1667, 0.1588], ["Ga", 0.8333, 0.5, 0.1588], ["Ga", 0.0, 0.8333, 0.1588], ["Ga", 1.0, 0.3333, 0.1588], ["N", 0.0, 0.5, 0.1719], ["N", 0.1667, 0.8333, 0.1719], ["N", 0.0, 0.0, 0.1719], ["N", 0.1667, 0.3333, 0.1719], ["N", 0.3333, 0.6667, 0.1719], ["N", 0.3333, 0.1667, 0.1719], ["N", 0.5, 0.5, 0.1719], ["N", 0.6667, 0.8333, 0.1719], ["N", 0.5, 0.0, 0.1719], ["N", 0.6667, 0.3333, 0.1719], ["N", 0.8333, 0.6667, 0.1719], ["N", 0.8333, 0.1667, 0.1719], ["Ga", 0.0, 0.5, 0.2118], ["Ga", 0.1667, 0.8333, 0.2118], ["Ga", 0.0, 0.0, 0.2118], ["Ga", 0.1667, 0.3333, 0.2118], ["Ga", 0.3333, 0.6667, 0.2118], ["Ga", 0.3333, 0.1667, 0.2118], ["Ga", 0.5, 0.5, 0.2118], ["Ga", 0.6667, 0.8333, 0.2118], ["Ga", 0.5, 0.0, 0.2118], ["Ga", 0.6667, 0.3333, 0.2118], ["Ga", 0.8333, 0.6667, 0.2118], ["Ga", 0.8333, 0.1667, 0.2118], ["N", 0.1667, 0.6667, 0.2248], ["N", 0.3333, 1.0, 0.2248], ["N", 0.1667, 0.1667, 0.2248], ["N", 0.3333, 0.5, 0.2248], ["N", 0.5, 0.8333, 0.2248], ["N", 0.5, 0.3333, 0.2248], ["N", 0.6667, 0.6667, 0.2248], ["N", 0.8333, 1.0, 0.2248], ["N", 0.6667, 0.1667, 0.2248], ["N", 0.8333, 0.5, 0.2248], ["N", 0.0, 0.8333, 0.2248], ["N", 1.0, 0.3333, 0.2248], ["H", 0.3333, 1.0, 0.2456], ["H", 0.1667, 0.1667, 0.2456], ["H", 0.3333, 0.5, 0.2456], ["H", 0.5, 0.8333, 0.2456], ["H", 0.6667, 0.6667, 0.2456], ["H", 0.6667, 0.1667, 0.2456], ["H", 0.8333, 0.5, 0.2456], ["H", 0.0, 0.8333, 0.2456], ["H", 1.0, 0.3333, 0.2456], ["Ca", 0.4324, 0.8588, 0.8084], ["La", 0.9873, 0.5712, 0.6919], ["O", 0.2025, 0.8991, 0.7656], ["O", 0.8217, 0.1592, 0.6143], ["O", 0.4246, 0.8417, 0.6565], ["Ca", 0.0483, 0.1939, 0.7628], ["O", 0.9283, 0.9185, 0.9638], ["O", 0.1229, 0.3389, 0.904], ["O", 0.7417, 0.8294, 0.853], ["La", 0.8754, 0.0877, 0.696], ["O", 0.1885, 0.7198, 0.8139], ["O", 0.6946, 0.6678, 0.6583], ["O", 0.6554, 0.0608, 0.6862], ["La", 0.5924, 0.8625, 0.8795], ["La", 0.1701, 0.6519, 0.7662], ["O", 0.4875, 0.6714, 0.7025], ["O", 0.2035, 0.5555, 0.6594], ["O", 0.4094, 0.7249, 0.7718], ["O", 0.4982, 0.7143, 0.9155], ["La", 0.3535, 0.4631, 0.9381], ["O", 0.4471, 0.3349, 0.9074], ["O", 0.4559, 0.3665, 0.7789], ["O", 0.4204, 0.9523, 0.6054], ["Ca", 0.3853, 0.5179, 0.7877], ["O", 0.1962, 0.6547, 0.7167], ["O", 0.6856, 0.119, 0.8539], ["O", 0.9146, 0.1986, 0.8003], ["O", 0.3567, 0.6549, 0.6085], ["La", 0.8462, 0.9714, 0.815], ["Ca", 0.0186, 0.13, 0.9384], ["La", 0.9719, 0.8442, 0.7524], ["La", 0.9381, 0.8926, 0.8796], ["O", 0.9685, 0.5721, 0.9651], ["Ca", 0.3629, 0.8094, 0.9362], ["La", 0.9043, 0.2527, 0.8777], ["La", 0.7056, 0.1899, 0.8088], ["O", 0.8681, 0.6608, 0.7192], ["O", 0.7055, 0.4055, 0.8111], ["Ca", 0.2482, 0.4838, 0.7009], ["O", 0.6436, 0.3023, 0.9614], ["Ca", 0.6007, 0.2314, 0.6956], ["O", 0.1349, 0.9668, 0.5992], ["Ca", 0.9267, 0.5815, 0.8219], ["O", 0.1437, 0.3418, 0.9611], ["O", 0.39, 0.0523, 0.7131], ["Ca", 0.4669, 0.0707, 0.8677], ["O", 0.8527, 0.7271, 0.6057], ["Ca", 0.7014, 0.7933, 0.9406], ["O", 0.1639, 0.4292, 0.7751], ["Ca", 0.048, 0.4639, 0.9364], ["La", 0.683, 0.1321, 0.9366], ["O", 0.445, 0.1684, 0.6579], ["O", 0.0459, 0.011, 0.7905], ["O", 0.1932, 0.3045, 0.6097], ["O", 0.6541, 0.96, 0.7953], ["Ca", 0.4661, 0.3063, 0.8207], ["La", 0.2571, 0.1505, 0.687], ["La", 0.6779, 0.453, 0.9258], ["La", 0.6485, 0.5718, 0.7006], ["O", 0.0025, 0.4503, 0.8476], ["O", 0.5827, 0.3562, 0.7288], ["Ca", 0.3389, 0.1099, 0.9315], ["La", 0.0497, 0.3373, 0.6397], ["O", 0.3032, 0.6254, 0.9623], ["O", 0.1203, 0.0204, 0.9112], ["La", 0.2201, 0.7367, 0.6307], ["O", 0.8632, 0.1669, 0.9635], ["O", 0.0011, 0.3279, 0.6901], ["O", 0.7955, 0.0096, 0.9086], ["La", 0.4203, 0.8545, 0.7018], ["O", 0.7504, 0.4416, 0.6749], ["O", 0.4712, 0.0197, 0.9105], ["O", 0.0354, 0.7283, 0.657], ["O", 0.3201, 0.4009, 0.8324], ["O", 0.5731, 0.556, 0.9618], ["La", 0.1905, 0.9428, 0.8143], ["O", 0.9435, 0.6326, 0.7772], ["La", 0.0279, 0.7786, 0.9386], ["O", 0.4502, 0.0878, 0.8019], ["La", 0.5809, 0.0823, 0.6377], ["O", 0.0105, 0.1239, 0.8555], ["Ca", 0.1043, 0.3631, 0.8196], ["O", 0.3266, 0.2374, 0.9636], ["O", 0.5386, 0.9546, 0.9656], ["La", 0.7008, 0.5003, 0.7674], ["O", 0.7281, 0.7213, 0.7703], ["O", 0.8602, 0.0046, 0.7384], ["O", 0.196, 0.1719, 0.7306], ["O", 0.1435, 0.6834, 0.9121], ["Ca", 0.9681, 0.8735, 0.6398], ["La", 0.2466, 0.2603, 0.8731], ["O", 0.2301, 0.8942, 0.9624], ["La", 0.3714, 0.1464, 0.7544], ["O", 0.0295, 0.782, 0.851], ["Ca", 0.3884, 0.2866, 0.6277], ["O", 0.0033, 0.5036, 0.613], ["O", 0.3151, 0.1235, 0.8491], ["O", 0.6186, 0.2972, 0.6102], ["O", 0.824, 0.354, 0.9116], ["O", 0.8106, 0.7033, 0.9156], ["O", 0.3985, 0.8469, 0.8557], ["Ca", 0.6329, 0.8408, 0.7564], ["O", 0.3484, 0.3833, 0.6688], ["La", 0.1692, 0.6798, 0.8656], ["La", 0.7576, 0.5244, 0.6319], ["La", 0.46, 0.6235, 0.6473], ["O", 0.0329, 0.0645, 0.6666], ["O", 0.5256, 0.5038, 0.6113]]}, "definitions": "The barrier for holes is the channel's valence edge less the insulator's, and that for electrons is the insulator's conduction edge less the channel's. By our own rule, the glass's valence edge passes over one filled level for every 20 anions, which in oxides usually puts it 0.2 to 0.7 eV under the highest, and with nitrogen can put it further. Its conduction edge passes over up to as many empty levels that are spread over fewer than ten atoms.", "run_times": ["r²SCAN and HSE06 on the channel's crystal (4 atoms): 11 s on 16 vCPUs (Intel Xeon).", "melt, quench and vibrations of the glass with PET-MAD, 6 runs (99 atoms): 762 to 4,415 s each on 4 vCPUs (AMD EPYC, Intel Xeon).", "r²SCAN relaxation of the glass in the DFT code, 6 runs (99 atoms): 246 to 858 s each on 16 vCPUs (AMD EPYC, Intel Xeon).", "levels of the glass in the DFT code, once with HSE06 and twice with dielectric-dependent PBE0, 6 runs (99 atoms): 327 to 1,084 s each on 16 vCPUs (AMD EPYC, Intel Xeon).", "melt and quench of the insulator on the channel with PET-MAD, 10 runs (276 atoms): 715 to 1,442 s each on 16 vCPUs (AMD EPYC, Intel Xeon).", "r²SCAN relaxation of the stack in the DFT code, 10 runs (366 atoms): 566 to 914 s each on 16 vCPUs (AMD EPYC, Intel Xeon)."]}